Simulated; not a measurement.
{"formula": "AgGa5S8", "space_group": "P-42m", "property": "band gap", "method": {"name": "HSE06, without phonons or spin–orbit coupling, but for the values that name the coupling", "program": "dft", "known_error": "In our tests on 80 compounds of Cu or Ag, HSE06 missed the measured gap by 0.35 eV on average, and was usually too narrow."}, "structure": {"cell": {"a": 5.202, "c": 11.288}, "sites": [["Ag", "1a", 0, 0, 0], ["Ga", "1b", 0.5, 0.5, 0.5], ["Ga", "4m", 0, 0.5, 0.2602], ["S", "4n", 0.2391, 0.2391, 0.3892], ["S", "4n", 0.2624, 0.2624, 0.854]], "relaxed_in": "r²SCAN", "starting_structure": "a calculated one, made by putting other elements into a structure from the Materials Project or the Crystallography Open Database and relaxing it with the learned potential PET-OMat"}, "values": {"band_gap_eV": 2.33, "gap_type": "indirect", "valence_top_at": "A", "conduction_bottom_at": "Γ", "least_direct_gap_eV": 2.58, "least_direct_gap_at": "Γ", "band_gap_with_spin_orbit_eV": 2.31}, "ground_state": {"method": "r²SCAN", "program": "dft", "energy_above_hull_meV_per_atom": 6, "band_gap_eV": 1.66, "magnetic_order": "none"}, "notes_on_the_results": {"notes": ["The gap with spin–orbit coupling is HSE06's, less the 0.02 eV that the coupling takes from the gap in r²SCAN on this structure."]}, "run_times": {"this_property": ["HSE06 single point with band energies (14 atoms, 36 k-points, bands at 2 k-points): 28 s on 16 vCPUs (AMD EPYC).", "r²SCAN+SOC single point with band energies (14 atoms, 32 k-points, with a search for the band edges over many further k-points): 54 s on 16 vCPUs (AMD EPYC).", "Together these used 22 vCPU-minutes.", "Of these, the runs added for a study of the band edges with spin–orbit coupling (methods run: r²SCAN+SOC) used 14 vCPU-minutes.", "A calculation may also rest on runs that weren't added for it."]}}